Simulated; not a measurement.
{"formula": "La4InSbS9", "space_group": "P4_12_12", "property": "a calculation that gave no result", "of": "relaxed structure and ground state", "method": {"name": "LAK", "program": "VASP 6.6.1", "in_general": "The crystal is relaxed with density functional theory in VASP, a plane-wave PAW code, using LAK, a meta-GGA functional, with spin. DFT starts from a learned potential's guess (PET-MAD or PET-OMat) where that lies near the starting structure, and from the starting structure too where the guess goes far. A few collinear magnetic orders are tried wherever a moment survives, and the relaxation keeps the starting symmetry unless such an order lowers it. All this is at 0 K, for perfectly ordered crystals, without zero-point energy, spin–orbit coupling, a Hubbard U or long-range dispersion forces. VASP gives the energies, forces and stresses, and our own optimiser moves the atoms and the cell, with the stress corrected for the finite cutoff."}, "notes": ["Its times may leave out other runs that it had begun."], "structure": {"relaxed_in": null, "starting_structure": "a measured one from the Crystallography Open Database", "before_relaxation": {"space_group": "P4_12_12", "cell": {"a": 10.273, "c": 28.312}, "sites": [["La", "8b", 0.003, 0.2319, 0.1991], ["La", "8b", 0.0104, 0.3518, 0.0524], ["La", "8b", 0.0558, 0.729, 0.9082], ["La", "8b", 0.0597, 0.2759, 0.9116], ["In", "8b", 0.0129, 0.7966, 0.0472], ["Sb", "8b", 0.0072, 0.1386, 0.6942], ["S", "4a", 0.1834, 0.1834, 0], ["S", "4a", 0.8107, 0.8107, 0], ["S", "8b", 0.002, 0.6059, 0.0987], ["S", "8b", 0.0032, 0.4964, 0.7182], ["S", "8b", 0.0053, 0.986, 0.1022], ["S", "8b", 0.0075, 0.1763, 0.7883], ["S", "8b", 0.017, 0.8143, 0.8001], ["S", "8b", 0.1757, 0.7026, 0.6264], ["S", "8b", 0.1895, 0.2988, 0.1275], ["S", "8b", 0.194, 0.7945, 0.5035]]}}, "notes_on_the_results": {"notes": ["It was stopped before it finished."]}, "run_times": {"this_calculation": ["The learned potential PET-MAD, first guess at the structure, which DFT may not use (120 atoms): 14 s on 4 vCPUs (Intel Xeon).", "VASP, LAK single point (120 atoms, 4 k-points, spin-polarised, light settings): 4.7 h on 16 vCPUs (Intel Xeon).", "The learned potential PET-OMat, finite-difference Hessian to precondition DFT's relaxation (120 atoms): 35 s on 4 vCPUs (AMD EPYC).", "VASP, LAK relaxation, unfinished (120 atoms, 4 k-points): 5.0 h on 32 vCPUs (AMD EPYC).", "Together these used 235 vCPU-hours."]}}